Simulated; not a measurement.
{"formula": "La2Mg4NiCu", "space_group": "Amm2", "property": "optical response and colour of a metal", "method": {"name": "r²SCAN", "program": "dft", "known_error": "In our tests on 21 metals, its reflectance near 633 nm missed the measured one by 4 percentage points in the median, but by 19 to 28 in copper, TiN and AuAl₂, and in an earlier test by 38 in VN."}, "notes": ["The spectrum is that of independent particles, without local fields or spin–orbit coupling. The free electrons' damping isn't calculated, but taken as 0.1 eV. The transitions between bands are smeared by 0.1 eV, and their lifetimes, which would smooth peaks and dips, are left out.", "A reflectance is a flat surface's at normal incidence, and the colour is that of its mirror reflection in daylight. They and ε are means over polarisations. The film is free-standing and has that mean ε, and the sunlight is AM1.5G. The sphere is far smaller than the wavelength, and a value for a range is a mean over photon energy.", "r²SCAN misplaces the f levels of La, so the transitions from or to them are unreliable.", "The lowest plasmon is taken as the first energy at which ε₁ rises through zero with an ε₂ under 2, or under 5 if that zero is sharp. The strongest peak of energy loss can lie far higher. Over 8 eV ε₁ often grazes zero, so the plasmon can be many eV wide, and another zero could have counted. Its energy hasn't been tested against measurement."], "values": {"unscreened_plasma_energy_of_free_electrons_eV": 2.95, "least_unscreened_plasma_energy_over_polarisations_eV": 2.31, "polarisation_of_plasmon_and_onset": "along b", "lowest_plasmon_eV": 11.43, "interband_onset_eV": null, "reflectance_percent": {"450 nm": 60, "550 nm": 65, "633 nm": 65, "650 nm": 65}, "permittivity_at_633_nm": {"ε1": -9.3, "ε2": 25}, "interband_ε2": {"0.5 eV": 64, "0.75 eV": 50, "1 eV": 31, "1.25 eV": 26, "1.5 eV": 30, "2 eV": 24, "3 eV": 9.2, "5 eV": 4.9}, "plasmonic_quality_−ε1/ε2_at_633_nm": 0.37, "colour_CIELAB": {"L*": 84, "a*": -1, "b*": 4, "C*": 4}, "sunlight_absorbed_by_an_opaque_piece_percent": 37, "daylight_through_a_10_nm_film_percent": 22, "width_of_hyperbolic_range_eV": 0.0, "absorption_of_a_small_sphere_in_water_um2_per_um3": {"400 to 700 nm": 19, "700 to 1350 nm": 4.7}, "mean_interband_ε2_from_800_to_2500_nm": 38}, "structure": {"cell": {"a": 8.126, "b": 4.45, "c": 10.114}, "sites": [["La", "2a", 0, 0, 0], ["La", "2b", 0.5, 0, 0.1042], ["Mg", "4c", 0.1909, 0, 0.7071], ["Mg", "4c", 0.3005, 0, 0.3933], ["Ni", "2a", 0, 0, 0.265], ["Cu", "2b", 0.5, 0, 0.8185]], "relaxed_in": "r²SCAN", "starting_structure": "a calculated one from the Open Quantum Materials Database"}, "ground_state": {"method": "r²SCAN", "program": "dft", "energy_above_hull_meV_per_atom": 0, "magnetic_order": "none"}, "notes_on_the_results": {"notes": ["The free electrons' plasma energy is 2.95 eV (2.7 along a, 3.7 along b and 2.3 along c). The plasmon is given for light polarised along b, where the crystal conducts best. With the transitions between bands, the lowest plasmon lies at 11.43 eV, where that polarisation's ε₁ rises through zero and ε₂, with the free electrons' part, is 0.43.", "For light polarised along b, the ε₂ of the transitions between bands is already over 1 at 0.3 eV, the lowest energy that is looked at, so no onset is given. A clear window, in which it stays under 1 just above the plasmon, is looked for only where the plasmon lies under 5 eV.", "At 633 nm, depending on the polarisation, it reflects 64% along a, 65% along b and 66% along c, a contrast of 3 points by the unrounded values.", "The absorption of a small sphere of it in water has no strong, clear peak between 0.5 and 5 eV, but rises to 103 μm² per μm³ by 5 eV. The sphere's plasmon needs ε₁ near −3.5 and a small ε₂.", "From 0.82 eV to 1.66 eV, ε₁ is negative for one polarisation and positive for another, and that is the widest of several such stretches. But to count as hyperbolic it has to be larger in size than ε₂ in both, and no such range is 0.05 eV wide. Within that stretch it comes nearest at 1.23 eV, where ε is 0.02 + 24i along a, −10 + 28i along b and 11 + 30i along c."]}, "run_times": {"this_property": ["r²SCAN single point with independent-particle optics (8 atoms, 400 k-points, 81 empty bands): 40 min on 4 vCPUs (AMD EPYC)."]}}